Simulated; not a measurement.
{"title": "First ligand exchange, on hydroxylated monoclinic ZrO₂(-111), with 4.5 bridging OH per nm²: ZrCp(NMe₂)₃ binds at O–H and loses Cp as CpH", "sort": "first ligand exchange", "process": "Steps of this sort occur in a precursor's half-cycle of atomic layer deposition. These molecules and this surface are one of many combinations that were calculated for comparison, and need not be a working process.", "equation": "O–H* + ZrCp(NMe₂)₃ → O–Zr(NMe₂)₃* + CpH", "notation": "A star marks what is bound to the surface. Cp is cyclopentadienyl and NMe₂ is dimethylamido.", "surface": "hydroxylated monoclinic ZrO₂(-111), with 4.5 bridging OH per nm²", "molecules": ["ZrCp(NMe₂)₃, (cyclopentadienyl)tris(dimethylamido)zirconium", "CpH, cyclopentadiene"], "series": [{"series": "on several surfaces: ZrCp(NMe₂)₃ binds at X–H and loses Cp as CpH", "what_changes": "the surface", "here": "hydroxylated monoclinic ZrO₂(-111), with 4.5 bridging OH per nm²"}, {"series": "on hydroxylated monoclinic ZrO₂(-111), with 4.5 bridging OH per nm²: ZrCp(NMe₂)₃ binds at O–H and loses L as HL", "what_changes": "which ligand L reacts", "here": "Cp"}], "method": {"slab": "The slab was cut from the bulk crystal, with 3 trilayers, of which the lowest is held. Water was split on it, at places that were sought with the learned potential PET-MAD and ranked in r²SCAN+rVV10. Its back has the same ending, which is held too. The cell has r²SCAN+rVV10's own lattice constants. Every OH bridges two Zr, whereas half of those on the like face of HfO₂ are terminal, so the two differ in their sites as well as their cation. For this record DFT relaxed all but the 45 held atoms of the slab's 126 (Zr₃₆H₁₂O₇₈), in a periodic cell of 11.97 by 12.18 Å at 114° (1.33 nm²) that is 30 Å high.", "dft": "Plane-wave PAW DFT in our DFT code, with a cutoff of 540 eV (around which the plane waves fade out), the Γ point alone, Gaussian smearing of 0.01 eV and a dipole correction. Each gas is one molecule in a box, at the same cutoff. Structures were converged on r²SCAN+rVV10's own forces, to 0.03 eV/Å unless a doubt says otherwise, by our optimiser, in which a learned potential only chooses the next point. Each energy is then a single point with a search for lower electronic states, magnetic ones included. The values in HSE06-D3(BJ), rev-vdW-DF2, RPBE and ωB97M-V are such single points on r²SCAN+rVV10's structures, and not those methods' own minima or saddles. RPBE has no dispersion term, so can put a state that dispersion binds, as it does a large adsorbed molecule, far too high.", "search": "Paths were searched with the potential PET-MAD (PET-MAD-S 1.6, learned from r²SCAN without spin), with D3(BJ) added. From 22 choices of reacting atoms it relaxed 224 poses with the bonds half made, tried to climb from 32 of them to saddles, and drove the bonds from 20 other starts, and found 18 paths, repeats included. The choices were of these sorts: at an OH bonded to two Zr, with that group's own hydrogen; at an O atom bonded to three Zr, with the proton of a neighbour, an OH bonded to two Zr; at an OH bonded to two Zr, with that group's own hydrogen, from a start that also touches an O atom bonded to three Zr. A second learned potential made 191 further searches for saddles and relaxed 200 poses of the adsorbed gas. The path that is given began as the second potential's proposal. 5 of the lowest paths were then tried in DFT. The record gives one that runs downhill from the gas if there is one, and otherwise the lowest, preferring those without side reactions. Each saddle has a negative curvature in DFT, and was followed down on both sides. A lower path, or another reaction altogether, may exist. Any barrier between the gas and the path's start wasn't searched for in DFT.", "zero_point_terms": "They are harmonic, from the vibrations of 18 atoms at and around the reacting bonds, with all the others held. Each is for r²SCAN+rVV10's own states, and needn't suit a method whose value is between others. None is given for a value whose free molecule isn't wholly among those atoms.", "warnings": "The optimiser's points go through the program's interface for dynamics, which can warn of a trajectory's energy whenever the search jumps to an unrelated structure. A real change of electronic state at a given structure shows against its single point, and is then listed as a doubt."}, "known_errors": ["This sort of step missed our check against measurements. Against 4 measured apparent activation energies, of silanes with silica's OH and of water with Al–CH₃, with zero-point terms added, r²SCAN+rVV10 was off by 0.27 eV on average (31% of their mean size), and too low in 2. On the same structures the error was 0.26 eV (30%) in HSE06-D3(BJ), 0.28 eV (33%) in rev-vdW-DF2, 0.48 eV (56%) in RPBE. Of 5 differences over 0.3 eV between those cases, r²SCAN+rVV10 had the right sign in 3, and was off by 0.45 eV (55%) on average. One reference was measured in supercritical CO₂, and one is our slope through two measured rates. No barrier of a metal precursor, or on a nitride, was checked. As a rough test of energies, one molecule's ligand exchanges in r²SCAN+rVV10 released this share of a whole cycle's measured heat, which includes the film's condensation: 72% for Al₂O₃.", "In 97 random steps of this kind, searched with one potential, a second search with twice the tries found a path more than 0.1 eV lower, or one with no barrier, in 16, where barriers averaged 0.9 eV. Three slower ones hadn't ended, and neither search can find a mechanism that wasn't among its routes.", "On our structures, mostly of non-metals, VASP's single points repeated 133 of r²SCAN+rVV10's barriers to 0.008 eV on average (1% of their mean size), and 159 reaction energies to 0.012 eV (1%). A finer k-mesh moved such values by under 0.01 eV on average (under 1%), and by 0.17 eV at most.", "Energies are electronic ones, extrapolated to no smearing, with no zero-point, thermal or entropy terms and no spin–orbit coupling. They hold for this slab and coverage, and the slab's size wasn't varied for this case."], "doubts": ["Some of these results are doubtful; see the notes after them."], "reacting_bonds": {"site_and_mechanism": "at an OH bonded to two Zr, with that group's own hydrogen, from a start that also touches an O atom bonded to three Zr (as the search began, since a pair that it drew together doesn't meet on the path)", "bonds_to_form": ["H126–C128", "Zr127–O118"], "bonds_to_break": ["O118–H126"], "pairs_that_the_search_drew_together": ["Zr127–O112"], "bonds_free_to_break_or_stay": ["Zr127–C128", "Zr127–C129", "Zr127–C130", "Zr127–C131", "Zr127–C132"]}, "outcome": "One saddle was found on the path. The path's largest rise is from the path's end to the products apart.", "values": [{"quantity": "barrier, for a later part of the step", "definition": "The energy of the saddle less that of the path's start.", "eV": {"r²SCAN+rVV10": 0.26, "HSE06-D3(BJ)": 0.33, "rev-vdW-DF2": 0.2, "RPBE": 0.12, "ωB97M-V": 0.44}, "agreement": "The slab's 4 methods with dispersion span 0.24 eV, or 92% of r²SCAN+rVV10's value.", "zero_point_term_to_add_eV": {"r²SCAN+rVV10": -0.12}}, {"quantity": "saddle's energy from the gas, for a later part of the step", "definition": "The energy of the saddle less that of the reactants apart. It's negative where the saddle lies below the gas's level.", "eV": {"r²SCAN+rVV10": -2.26, "HSE06-D3(BJ)": -2.67, "rev-vdW-DF2": -1.79, "RPBE": 1.09, "ωB97M-V": -2.23}, "agreement": "The slab's 4 methods with dispersion agree on the sign, and span 0.88 eV, or 39% of r²SCAN+rVV10's value. RPBE, without dispersion, has the opposite sign to r²SCAN+rVV10."}, {"quantity": "reverse barrier, for a part of the step", "definition": "The energy of the saddle less that of the path's end.", "eV": {"r²SCAN+rVV10": 0.69, "HSE06-D3(BJ)": 0.79, "rev-vdW-DF2": 0.71, "RPBE": 1.0, "ωB97M-V": 0.97}, "agreement": "The slab's 4 methods with dispersion span 0.28 eV, or 41% of r²SCAN+rVV10's value.", "zero_point_term_to_add_eV": {"r²SCAN+rVV10": -0.14}}, {"quantity": "largest rise", "definition": "Each method's own largest rise from one state to a later one, between the reactants and the products, among the states that it calculated. In r²SCAN+rVV10 it's from the path's end to the products apart.", "eV": {"r²SCAN+rVV10": 0.69, "HSE06-D3(BJ)": 0.81, "rev-vdW-DF2": 0.56, "RPBE": 1.26, "ωB97M-V": 0.77}, "agreement": "The slab's 4 methods with dispersion span 0.25 eV, or 36% of r²SCAN+rVV10's value.", "zero_point_term_to_add_eV": {"r²SCAN+rVV10": -0.04}}, {"quantity": "adsorption energy", "definition": "The energy of the adsorbed complex less that of the reactants apart. It's negative where the gas binds, before it reacts. Only places near the reacting sites were searched.", "eV": {"r²SCAN+rVV10": -1.42, "HSE06-D3(BJ)": -1.61, "rev-vdW-DF2": -1.03, "RPBE": 1.26, "ωB97M-V": -1.57}, "agreement": "The slab's 4 methods with dispersion agree on the sign, and span 0.58 eV, or 41% of r²SCAN+rVV10's value. RPBE, without dispersion, has the opposite sign to r²SCAN+rVV10."}, {"quantity": "reaction energy", "definition": "The energy of the products apart less that of the reactants apart. It's negative where the step releases energy. The surface after was relaxed from this path's end, and may not be in its lowest form.", "eV": {"r²SCAN+rVV10": -2.26, "HSE06-D3(BJ)": -2.66, "rev-vdW-DF2": -1.95, "RPBE": -0.39, "ωB97M-V": -2.43}, "agreement": "The slab's 4 methods with dispersion agree on the sign, and span 0.71 eV, or 31% of r²SCAN+rVV10's value. RPBE, without dispersion, has the same sign as r²SCAN+rVV10."}, {"quantity": "reaction energy before anything leaves", "definition": "The energy of the path's end less that of the reactants apart.", "eV": {"r²SCAN+rVV10": -2.95, "HSE06-D3(BJ)": -3.47, "rev-vdW-DF2": -2.51, "RPBE": 0.09, "ωB97M-V": -3.2}, "agreement": "The slab's 4 methods with dispersion agree on the sign, and span 0.96 eV, or 33% of r²SCAN+rVV10's value. RPBE, without dispersion, has the opposite sign to r²SCAN+rVV10."}, {"quantity": "desorption energy of what leaves", "definition": "The energy of the products apart less that of the path's end. It includes the surface's relaxation afterwards, and no barrier to it was searched for.", "eV": {"r²SCAN+rVV10": 0.69, "HSE06-D3(BJ)": 0.81, "rev-vdW-DF2": 0.56, "RPBE": -0.48, "ωB97M-V": 0.77}, "agreement": "The slab's 4 methods with dispersion agree on the sign, and span 0.25 eV, or 36% of r²SCAN+rVV10's value. RPBE, without dispersion, has the opposite sign to r²SCAN+rVV10.", "zero_point_term_to_add_eV": {"r²SCAN+rVV10": -0.04}}], "notes": ["A separate search over sites and conformers found no product of this equation alone that lies more than 0.05 eV below this path's.", "No rate is given, since the barrier or the vibrations that were calculated don't support one."], "states": {"about": "All of these are r²SCAN+rVV10's, unless a key names another method. An atom's number is its place in the cell, and a bonded neighbour is any atom within about 1.3 times the sum of the covalent radii, which at a saddle can be a mere contact. Energies count from the surface before the step, with any arriving gas far away. An imaginary wavenumber is from DFT's curvature along a direction that the optimiser's model gave, so its size is a lower limit. Stiff vibrations are the harmonic ones above 1300 cm⁻¹, of the atoms around the reacting bonds alone. A slab's gap and edges are those of the whole thin slab at its k-points, surface states and underside included, so they aren't the material's own. Where a molecule has no bound empty level, its LUMO is a state of its box. The dipole is the whole cell's, and is positive where its positive end is on top.", "in_order": [{"state": "the surface before the step", "is": "a minimum", "lengths_Å": {"O118–H126": 0.96}, "stiff_vibrations_per_cm": [3777], "bonded_neighbours_Å": {"O112": "Zr101 2.10, Zr91 2.10, Zr105 2.18", "O118": "H126 0.96, Zr98 2.19, Zr105 2.36", "H126": "O118 0.96"}, "bader_charges_e": {"O112": -1.33, "O118": -1.26, "H126": 0.56}, "gap_eV": {"r²SCAN+rVV10": 4.43, "HSE06-D3(BJ)": 5.56}, "band_edges_from_the_vacuum_eV": {"r²SCAN+rVV10": {"highest_filled": -6.52, "lowest_empty": -2.09}, "HSE06-D3(BJ)": {"highest_filled": -7.22, "lowest_empty": -1.67}}, "dipole_e_Å": 0.0}, {"state": "the arriving gas", "is": "a molecule of ZrC₁₁H₂₃N₃", "lengths_Å": {"Zr127–C128": 2.59, "Zr127–C129": 2.59, "Zr127–C130": 2.57, "Zr127–C131": 2.54, "Zr127–C132": 2.56}, "bonded_neighbours_Å": {"Zr127": "N157 2.06, N139 2.06, N148 2.07, C131 2.54, C132 2.56, C130 2.57, C129 2.59, C128 2.59", "C128": "H133 1.08, C132 1.41, C129 1.42, Zr127 2.59", "C129": "H134 1.08, C130 1.41, C128 1.42, Zr127 2.59", "C130": "H135 1.08, C129 1.41, C131 1.41, Zr127 2.57", "C131": "H136 1.08, C130 1.41, C132 1.42, Zr127 2.54", "C132": "H137 1.08, C128 1.41, C131 1.42, Zr127 2.56"}, "bader_charges_e": {"Zr127": 2.31, "C128": -0.15, "C129": -0.15, "C130": -0.14, "C131": -0.17, "C132": -0.15}, "homo_lumo_gap_eV": {"r²SCAN+rVV10": 3.54, "HSE06-D3(BJ)": 4.41}}, {"state": "the adsorbed complex", "is": "a minimum off the path, the lowest that was found with the gas whole, which may lie at another site", "energy_eV": -1.42, "lengths_Å": {"Zr127–C128": 2.62, "Zr127–C129": 2.55, "Zr127–C130": 2.56, "Zr127–C131": 2.6, "Zr127–C132": 2.63, "Zr127–O118": 2.36, "N139–Zr105": 2.56}, "bonded_neighbours_Å": {"Zr105": "O112 2.16, O84 2.16, O108 2.18, O115 2.23, O110 2.24, O85 2.25, O118 2.57, N139 2.56", "O118": "H126 0.97, Zr98 2.21, Zr127 2.36, Zr105 2.57", "Zr127": "N148 2.05, N157 2.11, N139 2.33, O118 2.36, C129 2.55, C130 2.56, C131 2.60, C128 2.62, C132 2.63, C149 2.83", "C128": "H133 1.08, C132 1.41, C129 1.42, Zr127 2.62", "C129": "H134 1.08, C130 1.41, C128 1.42, Zr127 2.55", "C130": "H135 1.08, C131 1.41, C129 1.41, Zr127 2.56", "C131": "H136 1.08, C130 1.41, C132 1.42, Zr127 2.60", "C132": "H137 1.08, C128 1.41, C131 1.42, Zr127 2.63", "N139": "C138 1.47, C140 1.47, Zr127 2.33, Zr105 2.56"}, "bader_charges_e": {"Zr105": 2.69, "O118": -1.3, "Zr127": 2.37, "C128": -0.16, "C129": -0.18, "C130": -0.12, "C131": -0.14, "C132": -0.15, "N139": -1.22, "sum over the atoms from the gas": 0.07}, "gap_eV": {"r²SCAN+rVV10": 2.6, "HSE06-D3(BJ)": 3.53}, "dipole_e_Å": 0.1, "other_bonds_since_the_reactants": "Zr105–N139 formed"}, {"state": "the path's start", "is": "a minimum", "energy_eV": -2.52, "lengths_Å": {"H126–C128": 2.14, "Zr127–O118": 2.07, "O118–H126": 0.99, "Zr127–O112": 4.44, "Zr127–C128": 4.75, "Zr127–C129": 5.63, "Zr127–C130": 5.61, "Zr127–C131": 4.69, "Zr127–C132": 4.06}, "bonded_neighbours_Å": {"O112": "Zr91 2.11, Zr101 2.12, Zr105 2.14", "O118": "H126 0.99, Zr127 2.07, Zr98 2.21", "H126": "O118 0.99", "Zr127": "N148 2.06, N157 2.16, N139 2.17, O118 2.07, O108 2.15, C138 2.65, C158 2.82", "C128": "H133 1.08, C132 1.40, C129 1.43", "C129": "H134 1.09, C130 1.42, C128 1.43, Zr100 2.64", "C130": "H135 1.08, C131 1.39, C129 1.42", "C131": "H136 1.08, C130 1.39, C132 1.42", "C132": "H137 1.08, C128 1.40, C131 1.42"}, "bader_charges_e": {"O112": -1.32, "O118": -1.32, "H126": 0.61, "Zr127": 2.46, "C128": -0.12, "C129": -0.24, "C130": -0.1, "C131": -0.09, "C132": -0.12, "sum over the atoms from the gas": 0.05}, "gap_eV": {"r²SCAN+rVV10": 2.57, "HSE06-D3(BJ)": 3.33}, "dipole_e_Å": 0.11, "other_bonds_since_the_reactants": "Zr100–C129, Zr102–N139, Zr105–N157 and O108–Zr127 formed, and Zr105–O118 parted"}, {"state": "the saddle", "is": "a saddle", "energy_eV": -2.26, "lengths_Å": {"H126–C128": 1.44, "Zr127–O118": 2.0, "O118–H126": 1.22, "Zr127–O112": 4.42, "Zr127–C128": 4.07, "Zr127–C129": 5.16, "Zr127–C130": 5.51, "Zr127–C131": 4.81, "Zr127–C132": 3.9}, "angles_deg": {"O118–H126–C128": 173, "Zr127–C128–H126": 27, "H126–O118–Zr127": 124, "C128–Zr127–O118": 34, "C129–Zr127–O118": 28, "C130–Zr127–O118": 40, "C131–Zr127–O118": 53, "C132–Zr127–O118": 52}, "imaginary_wavenumber_per_cm": 1100, "bonded_neighbours_Å": {"O112": "Zr91 2.10, Zr101 2.11, Zr105 2.14", "O118": "H126 1.22, Zr127 2.00, Zr98 2.16", "H126": "O118 1.22", "Zr127": "O118 2.00, O108 2.18, N148 2.07, N157 2.17, N139 2.18, C138 2.71, C158 2.87", "C128": "H133 1.09, C132 1.44, C129 1.45", "C129": "H134 1.08, C130 1.39, C128 1.45, Zr100 2.86", "C130": "H135 1.08, C129 1.39, C131 1.42", "C131": "H136 1.08, C132 1.39, C130 1.42", "C132": "H137 1.08, C131 1.39, C128 1.44"}, "bader_charges_e": {"O112": -1.32, "O118": -1.27, "H126": 0.47, "Zr127": 2.46, "C128": -0.2, "C129": -0.2, "C130": -0.1, "C131": -0.08, "C132": -0.07}, "gap_eV": {"r²SCAN+rVV10": 2.85, "HSE06-D3(BJ)": 3.63}, "dipole_e_Å": 0.08, "other_bonds_since_the_reactants": "Zr100–C129, Zr102–N139, Zr105–N157 and O108–Zr127 formed, and Zr105–O118 parted"}, {"state": "the path's end", "is": "a minimum", "energy_eV": -2.95, "lengths_Å": {"H126–C128": 1.1, "Zr127–O118": 1.92, "O118–H126": 2.39, "Zr127–O112": 4.48, "Zr127–C128": 4.49, "Zr127–C129": 5.61, "Zr127–C130": 5.84, "Zr127–C131": 4.98, "Zr127–C132": 4.08}, "bonded_neighbours_Å": {"O112": "Zr91 2.10, Zr101 2.10, Zr105 2.14", "O118": "Zr127 1.92, Zr98 2.08", "H126": "C128 1.10", "Zr127": "O118 1.92, O108 2.21, N148 2.09, N139 2.19, N157 2.21, C138 2.79", "C128": "H133 1.10, H126 1.10, C132 1.49, C129 1.49", "C129": "H134 1.08, C130 1.35, C128 1.49", "C130": "H135 1.08, C129 1.35, C131 1.46", "C131": "H136 1.08, C132 1.35, C130 1.46", "C132": "H137 1.08, C131 1.35, C128 1.49"}, "bader_charges_e": {"O112": -1.32, "O118": -1.25, "H126": 0.07, "Zr127": 2.46, "C128": 0.0, "C129": -0.1, "C130": -0.07, "C131": -0.06, "C132": -0.05}, "gap_eV": {"r²SCAN+rVV10": 3.19, "HSE06-D3(BJ)": 4.16}, "dipole_e_Å": 0.2, "other_bonds_since_the_reactants": "Zr102–N139, Zr105–N157 and O108–Zr127 formed, and Zr105–O118 parted"}, {"state": "the surface after the step", "is": "a minimum", "lengths_Å": {"Zr127–O118": 1.92, "Zr127–O112": 4.49}, "bonded_neighbours_Å": {"O112": "Zr101 2.09, Zr91 2.10, Zr105 2.14", "O118": "Zr127 1.92, Zr98 2.08", "Zr127": "O118 1.92, O108 2.21, N148 2.09, N139 2.19, N157 2.21, C138 2.85, C158 2.89"}, "bader_charges_e": {"O112": -1.32, "O118": -1.25, "Zr127": 2.45}, "gap_eV": {"r²SCAN+rVV10": 3.15, "HSE06-D3(BJ)": 4.14}, "band_edges_from_the_vacuum_eV": {"r²SCAN+rVV10": {"highest_filled": -4.98, "lowest_empty": -1.83}, "HSE06-D3(BJ)": {"highest_filled": -5.58, "lowest_empty": -1.44}}, "dipole_e_Å": 0.21, "other_bonds_since_the_reactants": "Zr102–N139, Zr105–N157 and O108–Zr127 formed, and Zr105–O118 parted"}, {"state": "the leaving gas", "is": "a molecule of C₅H₆", "lengths_Å": {"H126–C128": 1.1}, "bonded_neighbours_Å": {"H126": "C128 1.10", "C128": "H126 1.10, H133 1.10, C129 1.50, C132 1.50", "C129": "H134 1.08, C130 1.35, C128 1.50", "C130": "H135 1.08, C129 1.35, C131 1.46", "C131": "H136 1.08, C132 1.35, C130 1.46", "C132": "H137 1.08, C131 1.35, C128 1.50"}, "bader_charges_e": {"H126": 0.03, "C128": 0.02, "C129": -0.05, "C130": -0.04, "C131": -0.04, "C132": -0.05}, "homo_lumo_gap_eV": {"r²SCAN+rVV10": 4.15, "HSE06-D3(BJ)": 5.0}}]}, "structures": {"about": "Positions in Å of the reacting groups and the atoms that hold them, with the vacuum along +z. The slab is periodic in its plane, so two bonded atoms may be printed a cell apart. The minima and saddles are r²SCAN+rVV10's.", "the path's start": "Zr91 1.49 1.77 14.07; Zr98 1.30 -1.68 14.29; Zr100 -1.79 -0.44 14.51; Zr101 4.59 3.27 14.38; Zr102 3.93 -4.16 14.53; Zr105 4.43 -0.06 14.79; O108 3.41 -2.04 15.15; O112 3.32 1.74 15.11; O118 1.23 -2.07 16.47; H126 0.43 -1.75 16.98; Zr127 3.12 -2.14 17.27; C128 -1.53 -1.30 17.72; C129 -2.15 -0.16 17.12; C130 -1.52 1.00 17.65; C131 -0.50 0.59 18.50; C132 -0.50 -0.83 18.55; H133 -1.84 -2.33 17.61; H134 -3.15 -0.17 16.70; H135 -1.85 2.01 17.47; H136 0.17 1.24 19.05; H137 0.17 -1.43 19.14; C138 5.35 -3.56 17.55; N139 4.10 -4.05 16.96; C140 3.69 -5.24 17.69; H141 5.21 -3.30 18.62; H142 6.13 -4.32 17.52; H143 5.72 -2.68 17.00; H144 4.32 -6.10 17.41; H145 2.65 -5.50 17.47; H146 3.79 -5.09 18.77; C147 3.02 -2.02 20.23; N148 2.39 -2.70 19.11; C149 1.40 -3.66 19.54; H150 3.51 -2.72 20.92; H151 3.79 -1.32 19.89; H152 2.29 -1.44 20.81; H153 1.85 -4.48 20.13; H154 0.64 -3.20 20.18; H155 0.90 -4.10 18.68; C156 5.20 0.28 18.05; N157 4.02 -0.18 17.32; C158 2.86 0.63 17.74; H159 4.95 0.48 19.10; H160 5.61 1.20 17.63; H161 5.99 -0.48 18.05; H162 2.72 0.58 18.83; H163 2.98 1.68 17.46; H164 1.93 0.29 17.27", "the saddle": "Zr91 1.49 1.77 14.06; Zr98 1.31 -1.68 14.34; Zr100 -1.77 -0.45 14.45; Zr101 4.59 3.27 14.38; Zr102 3.92 -4.15 14.54; Zr105 4.43 -0.06 14.79; O108 3.45 -2.03 15.12; O112 3.33 1.74 15.09; O118 1.21 -1.98 16.48; H126 0.23 -1.62 17.10; Zr127 3.05 -2.11 17.26; C128 -0.87 -1.28 17.96; C129 -1.81 -0.38 17.31; C130 -1.54 0.92 17.72; C131 -0.46 0.88 18.64; C132 -0.10 -0.45 18.84; H133 -1.13 -2.31 18.19; H134 -2.72 -0.72 16.82; H135 -2.08 1.79 17.40; H136 0.01 1.74 19.11; H137 0.71 -0.80 19.47; C138 5.29 -3.61 17.52; N139 4.01 -4.05 16.95; C140 3.56 -5.22 17.70; H141 5.19 -3.38 18.60; H142 6.05 -4.40 17.44; H143 5.68 -2.73 16.99; H144 4.17 -6.10 17.44; H145 2.52 -5.45 17.47; H146 3.65 -5.05 18.78; C147 3.18 -2.00 20.36; N148 2.50 -2.54 19.21; C149 1.43 -3.43 19.60; H150 3.60 -2.79 21.00; H151 4.01 -1.35 20.07; H152 2.50 -1.41 21.00; H153 1.80 -4.28 20.19; H154 0.67 -2.91 20.20; H155 0.93 -3.84 18.71; C156 5.22 0.20 18.04; N157 4.01 -0.16 17.29; C158 2.92 0.72 17.72; H159 4.96 0.44 19.08; H160 5.70 1.09 17.62; H161 5.95 -0.61 18.06; H162 2.74 0.63 18.80; H163 3.13 1.77 17.49; H164 1.98 0.47 17.22", "the path's end": "Zr91 1.49 1.76 14.06; Zr98 1.31 -1.70 14.39; Zr100 -1.78 -0.46 14.39; Zr101 4.59 3.27 14.37; Zr102 3.93 -4.15 14.54; Zr105 4.42 -0.07 14.80; O108 3.52 -2.04 15.10; O112 3.33 1.75 15.08; O118 1.25 -2.19 16.41; H126 -0.81 -2.03 17.62; Zr127 2.98 -2.16 17.23; C128 -1.29 -1.38 18.36; C129 -2.37 -0.54 17.76; C130 -2.03 0.77 17.87; C131 -0.74 0.87 18.55; C132 -0.30 -0.37 18.86; H133 -1.66 -2.04 19.16; H134 -3.27 -0.95 17.32; H135 -2.60 1.61 17.51; H136 -0.23 1.80 18.77; H137 0.63 -0.63 19.34; C138 5.29 -3.70 17.51; N139 3.99 -4.08 16.95; C140 3.49 -5.23 17.69; H141 5.22 -3.50 18.59; H142 6.03 -4.51 17.39; H143 5.69 -2.81 17.01; H144 4.06 -6.14 17.44; H145 2.44 -5.41 17.46; H146 3.58 -5.06 18.77; C147 3.46 -2.14 20.41; N148 2.62 -2.45 19.27; C149 1.46 -3.22 19.70; H150 3.78 -3.04 20.95; H151 4.37 -1.61 20.09; H152 2.94 -1.50 21.14; H153 1.75 -4.16 20.18; H154 0.85 -2.66 20.42; H155 0.82 -3.46 18.84; C156 5.07 0.20 18.03; N157 3.91 -0.15 17.21; C158 2.78 0.71 17.63; H159 4.76 0.38 19.07; H160 5.56 1.12 17.67; H161 5.81 -0.60 18.04; H162 2.58 0.58 18.70; H163 2.98 1.77 17.43; H164 1.87 0.45 17.08"}, "notes_on_the_results": {"doubts": ["At the path's start Zr127–C128, Zr127–C129, Zr127–C130, Zr127–C131 and Zr127–C132 parted already. No saddle was located for that, and one may lie higher.", "The barrier counts from a well 1.10 eV below the whole adsorbed gas, in which a ligand has passed to the surface (Zr100–C129 formed). It isn't that of a direct exchange."]}, "run_times": ["search for the step's paths with the learned potential PET-MAD and D3(BJ) (164 atoms): 8,773 s on 16 vCPUs (Intel Xeon).", "first guesses at the step's saddles with the learned potential PET-MAD and D3(BJ) (164 atoms): 820 s on 16 vCPUs (AMD EPYC).", "searches for saddles and their ends with a learned potential, and not DFT, 3 runs (164 atoms): 23 to 648 s each on one shared H100.", "turning groups about their bonds, with no energies: 5 s on 4 vCPUs (Intel Xeon).", "relaxations with a learned potential, and not DFT, 2 runs (153 to 164 atoms): 45 to 69 s each on one shared H100.", "checks of the proposed structures with the learned potential PET-MAD and D3(BJ), 2 runs (164 atoms): 162 to 1,065 s each on 8 vCPUs (AMD EPYC).", "r²SCAN+rVV10 relaxation in our DFT code, with the learned potential PET-MAD choosing the steps, 9 runs (126 to 164 atoms): 37 to 247 s each on 16 vCPUs (AMD EPYC, Intel Xeon).", "r²SCAN+rVV10 single point in our DFT code, with a search for lower electronic states, 12 runs (126 to 164 atoms): 74 to 428 s each on 16 vCPUs (AMD EPYC, Intel Xeon).", "r²SCAN+rVV10 relaxation of a molecule in our DFT code, with the learned potential PET-MAD choosing the steps (38 atoms): 38 s on 16 vCPUs (AMD EPYC).", "r²SCAN+rVV10 single point of a molecule in our DFT code, with a search for lower electronic states (38 atoms): 39 s on 16 vCPUs (AMD EPYC).", "r²SCAN+rVV10 search for saddles and their ends in our DFT code, with the learned potential PET-MAD choosing the steps, 3 runs (164 atoms): 3,547 to 6,103 s each on 16 vCPUs (AMD EPYC, Intel Xeon).", "search for the lowest product with the learned potential PET-MAD and D3(BJ) (164 atoms): 1,380 s on 16 vCPUs (AMD EPYC).", "r²SCAN+rVV10 relaxation of a molecule in our DFT code, with the learned potential PET-MAD choosing the steps, 2 runs (11 atoms): 18 to 59 s each on 8 vCPUs (AMD EPYC, Intel Xeon).", "r²SCAN+rVV10 single point of a molecule in our DFT code, with a search for lower electronic states, 2 runs (11 atoms): 28 to 89 s each on 8 vCPUs (AMD EPYC, Intel Xeon).", "rev-vdW-DF2 single point of a molecule in our DFT code, with a search for lower electronic states (38 atoms): 43 s on 16 vCPUs (Intel Xeon).", "RPBE single point of a molecule in our DFT code, with a search for lower electronic states (38 atoms): 23 s on 16 vCPUs (Intel Xeon).", "HSE06-D3(BJ) single point of a molecule in our DFT code, with a search for lower electronic states (38 atoms): 10 s on one H200.", "ωB97M-V single point of a molecule in our DFT code, with a search for lower electronic states (38 atoms): 20 s on one H200.", "rev-vdW-DF2 single point of a molecule in our DFT code, with a search for lower electronic states (11 atoms): 46 s on 8 vCPUs (Intel Xeon).", "RPBE single point of a molecule in our DFT code, with a search for lower electronic states (11 atoms): 23 s on 8 vCPUs (Intel Xeon).", "HSE06-D3(BJ) single point of a molecule in our DFT code, with a search for lower electronic states (11 atoms): 64 s on 8 vCPUs (Intel Xeon).", "ωB97M-V single point of a molecule in our DFT code, with a search for lower electronic states (11 atoms): 152 s on 8 vCPUs (Intel Xeon).", "rev-vdW-DF2 single point in our DFT code, with a search for lower electronic states, 2 runs (126 to 164 atoms): 42 to 129 s each on 16 vCPUs (AMD EPYC, Intel Xeon).", "RPBE single point in our DFT code, with a search for lower electronic states, 2 runs (126 to 164 atoms): 33 to 69 s each on 16 vCPUs (AMD EPYC).", "HSE06-D3(BJ) single point in our DFT code, with a search for lower electronic states (126 atoms): 21 s on one H200.", "ωB97M-V single point in our DFT code, with a search for lower electronic states (126 atoms): 47 s on one H200.", "rev-vdW-DF2 single points on 4 structures in our DFT code, with a search for lower electronic states (164 atoms): 325 s on 16 vCPUs (AMD EPYC).", "RPBE single points on 4 structures in our DFT code, with a search for lower electronic states (164 atoms): 899 s on 16 vCPUs (Intel Xeon).", "HSE06-D3(BJ) single points on 4 structures in our DFT code, with a search for lower electronic states (164 atoms): 81 s on one H100.", "ωB97M-V single points on 4 structures in our DFT code, with a search for lower electronic states (164 atoms): 179 s on one H100.", "r²SCAN+rVV10 force constants by finite differences in our DFT code, 7 runs (38 to 164 atoms): 425 to 1,834 s each on 16 vCPUs (AMD EPYC, AMD EPYC 9755).", "r²SCAN+rVV10 force constants by finite differences in our DFT code (11 atoms): 445 s on 8 vCPUs (Intel Xeon).", "HSE06-D3(BJ) single point in our DFT code, with a search for lower electronic states (164 atoms): 20 s on one H100.", "ωB97M-V single point in our DFT code, with a search for lower electronic states (164 atoms): 54 s on one H100."]}